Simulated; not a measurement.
{"material": "amorphous In₅₉Zn₂₇Ga₁₄ oxide", "nominal_atomic_percent": {"Ga": 5.92, "In": 24.95, "O": 57.72, "Zn": 11.42}, "how_its_cells_were_made": "The learned potential PET-MAD-S 1.6 cooled 6 melts of about 100 atoms (starting temperature 2900 to 3500 K) at 64 to 210 K/ps, with its pressure corrected to DFT's, to 45% of their starting temperature, and then to 300 K in a few ps. VASP, in r²SCAN+rVV10 without spin, then relaxed each glass's atoms and volume at 0 K. Springs kept the hot anions from pairing. So fast a quench leaves more disorder than a real glass has, and the composition may really crystallise or unmix.", "cell": "Number 2 of 6. One cell's values scatter about the glass's.", "atoms_in_the_cell": {"Ga": 6, "In": 26, "O": 60, "Zn": 12}, "structure": {"method": "A learned potential's quench, last relaxed in r²SCAN+rVV10 by our DFT code.", "cubic_cell_side_angstrom": 11.014, "positions_angstrom": {"Ga": [[7.76, 10.84, 1.6], [3.32, 3.04, 4.05], [10.3, 2.44, 0.67], [4.48, 0.89, 1.71], [6.67, 10.27, 4.53], [9.38, 9.24, 3.79]], "In": [[2.04, 7.54, 7.81], [6.35, 5.88, 3.1], [3.48, 6.34, 4.86], [3.87, 6.26, 10.77], [10.96, 9.9, 8.17], [7.42, 9.76, 7.48], [0.95, 8.35, 4.93], [1.64, 7.44, 1.82], [9.86, 8.74, 0.37], [4.05, 0.11, 8.27], [9.64, 5.81, 2.85], [9.91, 0.8, 5.74], [8.7, 3.91, 5.55], [2.84, 2.46, 10.64], [2.18, 2.02, 6.56], [6.99, 1.88, 7.45], [8.57, 4.18, 8.77], [0.23, 2.01, 8.82], [8.65, 7.1, 5.81], [6.0, 9.57, 10.26], [2.39, 9.93, 10.74], [7.3, 6.1, 11.01], [5.54, 7.2, 7.86], [0.19, 5.27, 10.91], [1.07, 10.93, 2.56], [4.4, 8.94, 2.5]], "O": [[3.51, 0.4, 6.29], [3.92, 4.62, 3.42], [10.85, 10.27, 4.36], [9.27, 9.76, 2.1], [10.04, 7.54, 4.22], [7.83, 8.89, 4.72], [10.67, 0.22, 9.84], [2.86, 8.24, 5.96], [5.38, 5.66, 1.05], [4.91, 7.26, 3.53], [6.78, 3.75, 2.58], [9.56, 5.45, 6.97], [0.51, 0.75, 7.01], [2.37, 1.43, 8.9], [9.3, 10.23, 6.84], [3.42, 8.26, 0.78], [9.29, 2.2, 4.39], [7.57, 7.67, 7.44], [7.05, 4.06, 10.42], [10.55, 4.6, 4.41], [7.9, 9.8, 0.01], [2.0, 9.47, 8.76], [7.93, 5.6, 4.51], [2.16, 5.69, 6.48], [0.99, 3.5, 7.48], [8.45, 1.44, 0.89], [3.63, 4.23, 9.7], [9.77, 4.12, 1.4], [7.92, 6.64, 1.9], [4.49, 1.7, 3.4], [6.56, 0.22, 6.09], [10.64, 6.9, 1.28], [4.28, 10.68, 10.26], [1.68, 2.28, 4.42], [1.72, 6.8, 3.75], [0.87, 3.15, 10.75], [0.83, 9.37, 1.03], [0.91, 6.05, 9.04], [0.14, 8.07, 6.89], [5.18, 6.1, 6.11], [3.91, 3.07, 5.84], [2.68, 0.57, 1.19], [5.68, 10.46, 1.48], [3.71, 6.78, 8.76], [5.41, 9.36, 8.08], [4.96, 10.03, 4.16], [2.1, 5.73, 0.73], [7.31, 0.3, 8.88], [0.09, 1.64, 2.1], [9.0, 2.55, 7.2], [6.7, 2.88, 5.44], [4.65, 2.42, 0.66], [7.47, 0.39, 3.34], [6.68, 4.19, 7.84], [9.52, 2.65, 9.89], [6.07, 7.44, 10.02], [5.11, 1.95, 8.26], [9.21, 5.77, 9.96], [9.95, 8.49, 9.38], [2.39, 9.55, 3.44]], "Zn": [[11.01, 2.89, 3.57], [5.02, 1.38, 5.35], [3.39, 9.88, 5.2], [8.77, 0.61, 10.03], [7.76, 3.27, 0.98], [2.36, 4.78, 8.3], [7.29, 2.26, 3.67], [5.44, 3.54, 9.37], [4.89, 3.93, 1.81], [5.47, 4.24, 6.26], [10.15, 6.82, 8.47], [0.43, 4.96, 6.16]]}}, "density": {"method": "The volume that VASP's r²SCAN+rVV10 gave after the learned potential's quench.", "known_error": "It was 4% from the measured density (root mean square) in 45 oxide glasses and dense films.", "g_per_cm3": 6.4}, "thermal_conductivity": {"method": "Calculated by the harmonic theory of Allen and Feldman, in r²SCAN+rVV10 without spin, by our plane-wave PAW DFT code. That relaxed the cell's atoms again at its volume, to 0.003 eV/Å, and found its force constants by perturbation theory, at 500 eV and Γ. They were interpolated to 4×4×4 wavevectors, with the long-ranged forces of the Born charges. A mode's diffusivity sums its couplings to the others by the heat flux, and we gave that sum's delta function a Gaussian's standard deviation of 0.93 meV, which is four spacings of the lower half of the modes. The modes have Bose–Einstein statistics, and the structure is frozen at every temperature. Anharmonicity, the long free paths of sound waves, any electrons' heat and a film's interfaces are left out.", "known_error": "It usually reads low, and it failed its check on films. For about 55 bulk oxide glasses at room temperature, it gave a median 0.8 of the measured value, and 0.65 to 1.1 for eight in ten. About a quarter of those were measured as diffusivities, which we multiplied by our own heat capacities. For 19 oxide and nitride films the median was 0.8 too, but that range was 0.5 to 1.6, and it predicted the changes between one laboratory's films no better than assuming none. In–Zn and In–Ga–Zn oxides read 0.45 to 0.75, and no oxide of Hf or Zr could be checked. Other temperatures are nearly unchecked, and the cold values can be much lower still, as Si₃N₄'s was at 100 K.", "at_300_k_w_per_m_k": 0.789, "along_x_y_and_z_at_300_k_w_per_m_k": [0.791, 0.751, 0.827], "by_temperature_w_per_m_k": {"100 K": 0.461, "150 K": 0.596, "200 K": 0.687, "250 K": 0.748, "300 K": 0.789, "400 K": 0.839, "500 K": 0.865, "600 K": 0.881}}, "dielectric_response": {"method": "Perturbation theory in r²SCAN+rVV10 by our DFT code, on a shifted 2×2×2 mesh, with the ions' part from the harmonic modes at Γ. One soft mode can dominate that part in a cell.", "known_error": "These weren't themselves checked against measurements. In 356 oxide cells both constants were a median 2% above those of a method in VASP, whose static constant erred by about 25% against measured oxides. That one was 1.6 to 1.8 times too high for five of nine films with much La or Zr, and only 0.4 to 0.6 of the four highest measured constants, those of Nb₂O₅, SrTa₂O₆, LaLuO₃ and a bismuth borate.", "electronic_dielectric_constant": 4.41, "static_dielectric_constant": 17.8, "mean_born_charges_e": {"Ga": 2.89, "In": 3.23, "O": -2.12, "Zn": 2.14}}, "notes_on_the_results": {"remarks": ["1 of the 6 melts showed Bragg peaks at first, and ended amorphous only when cooled again, faster."]}, "run_times": ["r²SCAN+rVV10 relaxation, perturbation theory with a field and Allen–Feldman sums in our DFT code (104 atoms): 795 s on 16 vCPUs (AMD EPYC)."]}